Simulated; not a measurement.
{"formula": "MgP2", "space_group": "P4_32_12", "property": "Seebeck coefficient against doping and temperature", "of": {"carriers": "electrons"}, "method": {"name": "Boltzmann equation at a constant relaxation time, on HSE06's bands with spin–orbit coupling, as our own script fitted them to its levels and r²SCAN's", "program": "The DFT code and BoltzTraP2 26.3.1", "known_error": "In our only tests with gaps over 1 eV in r²SCAN, on three oxides and TiCoSb, whose gaps reach 2.2 eV, it fell short of all 14 measured coefficients, typically by a third. Our checks add no k-points between the lines that a note describes, so a value can occasionally be off by several times what they show, above all where many bands cross near an edge, as in a supercell."}, "notes": ["Each mass is that of one parabolic band with as many electrons and the same conductivity or Seebeck coefficient.", "The values without an axis are for grains of all orientations side by side.", "While one sign of carrier conducts, the coefficient depends on how the relaxation time changes with energy, and not on its length. The second set of values has scattering in proportion to the density of states, which in doped crystals missed measurements by more, nearly always falling short, and sometimes had the wrong sign.", "The highest power factor is sought among the dopings of 10¹⁷ to 10²¹ per cm³ that give the coefficient the carriers' own sign, and leave the Fermi level within 0.5 eV of the gap.", "Doping only moves the Fermi level in the static crystal's bands, which is crude at 10²¹ per cm³. Phonon drag and polarons are left out, and whether the crystal can be so doped or so heated isn't calculated.", "The remaining notes are on the crystal's structure and ground state.", "The gap in r²SCAN is typically 20 to 30% too narrow, by our tests."], "structure": {"cell": {"a": 5.31, "c": 19.639}, "sites": [["Mg", "8b", 0.1256, 0.3535, 0.1991], ["P", "8b", 0.0191, 0.0225, 0.6272], ["P", "8b", 0.196, 0.7199, 0.436]], "relaxed_in": "r²SCAN", "starting_structure": "a guess, made by putting other elements into another crystal's structure, and relaxing or resizing it with learned potentials"}, "values": {"net_doping_per_cm3": [1e+18, 1e+19, 1e+20, 1e+21], "seebeck_coefficient_microvolt_per_K": {"300 K": [-527, -329, -141, -37], "600 K": [-602, -404, -210, -69], "900 K": [-651, -453, -258, -100]}, "seebeck_coefficient_with_scattering_by_density_of_states_microvolt_per_K": {"300 K": [-503, -305, -113, -22], "600 K": [-565, -367, -172, -41], "900 K": [-608, -410, -215, -60]}, "seebeck_coefficient_by_axis_microvolt_per_K": {"a": {"300 K": [-538, -340, -151, -38], "600 K": [-618, -420, -225, -74], "900 K": [-667, -469, -274, -106]}, "c": {"300 K": [-509, -311, null, null], "600 K": [null, null, null, null], "900 K": [null, null, null, null]}}, "conductivity_over_relaxation_time_1e18_per_ohm_m_s": {"300 K": [0.03, 0.3, 3.1, 23], "600 K": [0.029, 0.29, 2.9, 23], "900 K": [0.027, 0.27, 2.7, 23]}, "conductivity_over_relaxation_time_by_axis_1e18_per_ohm_m_s": {"a": {"300 K": [0.028, 0.28, 3.0, 30], "600 K": [0.03, 0.3, 3.0, 30], "900 K": [0.03, 0.3, 3.0, 30]}, "c": {"300 K": [0.035, 0.35, null, null], "600 K": [null, null, null, null], "900 K": [null, null, null, null]}}, "fermi_level_above_the_conduction_band_bottom_eV": {"300 K": [-0.1, -0.04, 0.04, 0.28], "600 K": [-0.24, -0.12, 0.01, 0.27], "900 K": [-0.41, -0.23, -0.04, 0.26]}, "conductivity_mass_in_electron_masses": {"300 K": [0.93, 0.93, 0.92, 1.2], "600 K": [0.96, 0.96, 0.98, 1.2], "900 K": [1.0, 1.0, 1.0, 1.2]}, "seebeck_mass_in_electron_masses": {"300 K": [1.3, 1.3, 1.2, 1.2], "600 K": [1.2, 1.2, 1.1, 1.2], "900 K": [1.1, 1.1, 1.1, 1.2]}, "highest_power_factor_over_relaxation_time_1e10_W_per_m_K2_s": {"300 K": 6.1, "600 K": 14, "900 K": 23}, "doping_at_that_power_factor_per_cm3": {"300 K": 9e+19, "600 K": 2e+20, "900 K": 5e+20}, "seebeck_coefficient_at_that_power_factor_microvolt_per_K": {"300 K": -146, "600 K": -158, "900 K": -142}, "gap_of_these_bands_eV": 2.15}, "ground_state": {"method": "r²SCAN", "program": "dft", "energy_above_hull_meV_per_atom": 60, "magnetic_order": "none"}, "notes_on_the_results": {"notes": ["The bands are r²SCAN's, corrected by a fit to HSE06's own levels at 36 k-points. Near the edges the fit misses a point that is left out of it by about 3 meV, on average.", "The bands have a gap of 2.15 eV, against a gap of 1.65 eV in r²SCAN with spin–orbit coupling.", "The sums count the calculated bands' states within 1.2 eV of the band edges, with BoltzTraP2's limit on the Fermi function's argument (fd._FD_XMAX) set to 60. For the second set, our script finds the mean squared velocity at each energy in bins of 0.005 meV, on up to eight randomly shifted k-meshes.", "BoltzTraP2 interpolated the bands from 729 k-points that symmetry leaves distinct, and misses further points near the edges by about 1 meV. The crystal's lattice planes lie up to 19.6 Å apart, so each k-point near a band edge was put on a line of 16 across the zone, at right angles to those planes. As a check, the sums were repeated with lines of half as many, and with a Fourier series that is smoother from one line to the next, each time with other random shifts. That changes the given tables of Seebeck coefficients and conductivities by 4% or less, with a coefficient's size taken as at least 86 μV/K and at most 500. Any that it changes by over 5%, or doesn't give, is null, as is an axis's coefficient wherever its conductivity is. So is any mass or power factor that rests on one, or itself changes by over 10%, or whose best doping isn't settled."]}, "run_times": {"this_property": ["r²SCAN+SOC single point with band energies, 6 runs (24 atoms, 18 k-points): from 16 s (bands at 5 k-points) to 1.7 min (bands at 78 k-points) on 16 vCPUs (AMD EPYC), summing to 4.5 min.", "Gaussian-process model of a hybrid's correction to the bands, 3 runs: 1 to 2 s each on 4 vCPUs (AMD EPYC), summing to 5 s.", "HSE06+SOC single point with band energies, 5 runs (24 atoms, 16 k-points, bands at 6 k-points, light settings): 2.4 to 3.2 min each on 32 vCPUs (AMD EPYC), summing to 14 min.", "r²SCAN+SOC single point with band energies, 7 runs (24 atoms, 18 k-points): from 2.9 min to 6.7 min (both of those: bands at 86 k-points) on 16 vCPUs (Intel Xeon), summing to 30 min.", "BoltzTraP2, band interpolation and Boltzmann transport, 3 runs (24 atoms, 42 bands): from 25 s (405 irreducible k-points) to 67 s (729 irreducible k-points) on 4 vCPUs (AMD EPYC), summing to 2.4 min.", "Together these used 17 vCPU-hours."]}}